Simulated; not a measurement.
{"material": "amorphous Nb₀.₈Zr₀.₂O₂.₄ on monolayer WSe₂", "family": "amorphous insulators on monolayer channels", "design": {"channel": "WSe2", "host": "Nb", "guest": "Zr", "share": 0.2, "nitrogen": 0}, "what": "one cell of amorphous Nb₀.₈Zr₀.₂O₂.₄", "formula": "Nb24Zr6O72", "method": "Quenched from the melt with the learned potential PET-MAD, which also gave the vibrations, and relaxed with its cell in r²SCAN (our DFT code). The gap with vibrations is from one snapshot, so its difference from the gap at rest is noisy. A gap is at Γ. It passes over one filled level for every 20 anions, and up to as many empty ones that are spread over fewer than ten atoms. Our DFT code is version 0.2.0, and VASP is version 6.6.1, in our patched build r10. PET-MAD gives forces in two ways, as the gradient of its energy and by a quicker direct prediction, which needn't agree with it. This cell was quenched with the gradient, and the glasses in the method's own check against measurements with the direct forces. The optical permittivity is from r²SCAN in VASP.", "check_against_measurements": {"summary": "This method failed its check, against 20 barriers for holes by photoemission on MoS₂ and WS₂ of one or more layers. A change of insulator was 1.31 eV off (root mean square), where 0.5 was allowed and predicting no change gives 1.28. The values were 1.0 eV off, and the worst, one each of TiO₂ and ZnO, 2.5 eV. Three changes of channel on silica were 0.95 eV off, against 0.57. Six conduction edges by internal photoemission were from 0.4 eV too low to 1.4 eV too high. These figures are from before hydrogen was tethered to the anions in the melt. The channel's gap, which the barrier for electrons subtracts, is unchecked, as are the density, the permittivity and the bonds.", "properties": {}}, "caveats": ["By our own rule, a cell is partly crystallised if its cations' strongest Bragg peak is over half a perfect crystal's. Glassy ones have 0.15 to 0.4 of it, and some lie between.", "The hybrid's gaps of these glasses can miss those of real films by about 2 eV either way. Silica's is 9.9 eV against a measured 8.9 (Afanas'ev and Stesmans, 2000)."], "quench_ps": 14.1, "partly_crystallised": false, "density_g_cm3": 4.157, "optical_permittivity_zz": 4.225, "gap_ev": {"r2scan": 3.566, "hse06": 4.595, "dielectric_dependent_pbe0": 5.238, "dielectric_dependent_pbe0_with_vibrations": 5.04}, "cations": {"Nb": {"anions_around": 5.417, "median_bond_angstrom": 1.954}, "Zr": {"anions_around": 5.833, "median_bond_angstrom": 2.095}}, "largest_force_left_ev_angstrom": 0.462, "structure_from_learned_potential": {"lattice_angstrom": [[11.839, 0.0, 0.0], [0.0, 11.839, 0.0], [0.0, 0.0, 11.839]], "sites_fractional": [["Nb", 0.4544, 0.6796, 0.0944], ["Nb", 0.2168, 0.7915, 0.117], ["O", 0.6769, 0.6862, 0.3945], ["O", 0.7969, 0.4109, 0.6236], ["Zr", 0.0123, 0.1391, 0.305], ["O", 0.3128, 0.5545, 0.5516], ["O", 0.6908, 0.2196, 0.7832], ["Nb", 0.5711, 0.3188, 0.1036], ["O", 0.9922, 0.9478, 0.531], ["O", 0.9995, 0.3396, 0.0484], ["Nb", 0.3039, 0.0077, 0.3242], ["O", 0.8112, 0.5839, 0.2278], ["O", 0.8316, 0.4033, 0.8592], ["O", 0.1636, 0.5168, 0.946], ["Zr", 0.3414, 0.3835, 0.5482], ["Nb", 0.5332, 0.8097, 0.8421], ["O", 0.6951, 0.4603, 0.4132], ["O", 0.8765, 0.9554, 0.7595], ["O", 0.9443, 0.1421, 0.1466], ["O", 0.742, 0.2974, 0.0664], ["Nb", 0.2751, 0.3124, 0.2422], ["O", 0.8481, 0.1406, 0.6119], ["O", 0.6161, 0.1496, 0.3579], ["O", 0.3123, 0.0488, 0.6578], ["O", 0.3628, 0.9857, 0.4597], ["O", 0.5736, 0.8037, 0.6822], ["O", 0.9193, 0.199, 0.8711], ["O", 0.8734, 0.2028, 0.3858], ["Nb", 0.7419, 0.1637, 0.4673], ["O", 0.7455, 0.0101, 0.4838], ["Zr", 0.8612, 0.9756, 0.1378], ["Nb", 0.8366, 0.5556, 0.8852], ["O", 0.551, 0.3708, 0.9577], ["Nb", 0.5556, 0.1951, 0.7044], ["Zr", 0.0733, 0.8782, 0.3929], ["O", 0.1835, 0.1241, 0.8473], ["O", 0.6539, 0.2581, 0.5618], ["O", 0.9084, 0.5736, 0.7396], ["O", 0.0939, 0.569, 0.6014], ["Zr", 0.846, 0.2739, 0.7362], ["Nb", 0.2311, 0.6765, 0.5975], ["O", 0.852, 0.7308, 0.8602], ["O", 0.1546, 0.7646, 0.4868], ["O", 0.3437, 0.7856, 0.6122], ["Nb", 0.5787, 0.0523, 0.239], ["O", 0.3422, 0.7206, 0.1975], ["O", 0.4731, 0.6552, 0.8283], ["O", 0.5697, 0.1529, 0.121], ["O", 0.5221, 0.7929, 0.0115], ["O", 0.9771, 0.7459, 0.3344], ["Nb", 0.2949, 0.1765, 0.7377], ["O", 0.4996, 0.4323, 0.5147], ["Nb", 0.0688, 0.4711, 0.0724], ["Nb", 0.6513, 0.7632, 0.5381], ["O", 0.2121, 0.4187, 0.1413], ["O", 0.5482, 0.8645, 0.4838], ["Nb", 0.6449, 0.4529, 0.5689], ["O", 0.2948, 0.3675, 0.3856], ["O", 0.9633, 0.9701, 0.2787], ["Nb", 0.9433, 0.5971, 0.3171], ["O", 0.1269, 0.2492, 0.2596], ["O", 0.1291, 0.8863, 0.7991], ["O", 0.4357, 0.1895, 0.8174], ["O", 0.935, 0.5547, 0.0084], ["O", 0.5802, 0.419, 0.7292], ["O", 0.997, 0.3513, 0.6696], ["O", 0.9237, 0.5278, 0.4542], ["Nb", 0.6701, 0.5607, 0.2924], ["O", 0.5607, 0.6412, 0.2049], ["Nb", 0.533, 0.4964, 0.8561], ["O", 0.2071, 0.8791, 0.2663], ["O", 0.3255, 0.1526, 0.2692], ["O", 0.2259, 0.658, 0.7632], ["O", 0.0987, 0.7039, 0.116], ["O", 0.447, 0.9637, 0.243], ["O", 0.3714, 0.4676, 0.8175], ["O", 0.7907, 0.8234, 0.5793], ["O", 0.7876, 0.0764, 0.0177], ["O", 0.9701, 0.9617, 0.9696], ["O", 0.6198, 0.428, 0.2037], ["Nb", 0.961, 0.4906, 0.6173], ["Nb", 0.8605, 0.9722, 0.6056], ["Nb", 0.865, 0.2153, 0.0184], ["O", 0.6732, 0.8901, 0.8705], ["O", 0.4314, 0.5484, 0.0115], ["O", 0.4311, 0.2488, 0.6112], ["O", 0.5622, 0.0499, 0.6573], ["O", 0.6469, 0.6068, 0.5987], ["O", 0.4264, 0.9079, 0.8046], ["O", 0.7089, 0.9728, 0.2216], ["Nb", 0.2905, 0.5884, 0.8847], ["Nb", 0.1178, 0.9839, 0.9047], ["O", 0.1441, 0.047, 0.38], ["O", 0.2334, 0.2994, 0.6581], ["Nb", 0.8277, 0.8728, 0.9018], ["O", 0.2016, 0.9307, 0.032], ["Zr", 0.4386, 0.9247, 0.6146], ["O", 0.675, 0.5723, 0.9024], ["O", 0.038, 0.5098, 0.233], ["O", 0.3007, 0.7198, 0.9885], ["O", 0.818, 0.8376, 0.0585], ["O", 0.4209, 0.3222, 0.1615]]}, "structure_after_r2scan": {"lattice_angstrom": [[11.797, -0.114, 0.294], [-0.114, 11.359, 0.438], [0.294, 0.438, 11.738]], "sites_fractional": [["Nb", 0.446, 0.677, 0.0976], ["Nb", 0.2011, 0.7945, 0.0947], ["O", 0.6511, 0.7043, 0.4052], ["O", 0.8201, 0.4132, 0.6585], ["Zr", 0.9985, 0.1364, 0.3019], ["O", 0.3552, 0.5841, 0.5241], ["O", 0.7027, 0.204, 0.7871], ["Nb", 0.5703, 0.3059, 0.1415], ["O", 0.0022, 0.9221, 0.5286], ["O", 0.0114, 0.3427, 0.0515], ["Nb", 0.2863, 0.0136, 0.2982], ["O", 0.773, 0.585, 0.2418], ["O", 0.851, 0.3576, 0.8868], ["O", 0.1583, 0.531, 0.939], ["Zr", 0.3808, 0.4071, 0.5203], ["Nb", 0.526, 0.8148, 0.8266], ["O", 0.7635, 0.4949, 0.436], ["O", 0.8827, 0.9484, 0.7705], ["O", 0.9456, 0.1418, 0.1424], ["O", 0.7499, 0.3148, 0.102], ["Nb", 0.2625, 0.3247, 0.2397], ["O", 0.8491, 0.1187, 0.6128], ["O", 0.6096, 0.1314, 0.391], ["O", 0.311, 0.0785, 0.6443], ["O", 0.3706, 0.0397, 0.422], ["O", 0.5549, 0.8164, 0.6475], ["O", 0.9545, 0.1599, 0.8796], ["O", 0.8526, 0.1883, 0.3809], ["Nb", 0.7305, 0.146, 0.4839], ["O", 0.7459, 0.9684, 0.5054], ["Zr", 0.8426, 0.9731, 0.1355], ["Nb", 0.8462, 0.5347, 0.8804], ["O", 0.5592, 0.3546, 0.9774], ["Nb", 0.5701, 0.2097, 0.7056], ["Zr", 0.0562, 0.8565, 0.3749], ["O", 0.1966, 0.1619, 0.8469], ["O", 0.6805, 0.2774, 0.5599], ["O", 0.9501, 0.5576, 0.7555], ["O", 0.138, 0.547, 0.6187], ["Zr", 0.8698, 0.2357, 0.7471], ["Nb", 0.2472, 0.6827, 0.5748], ["O", 0.8491, 0.7127, 0.873], ["O", 0.1524, 0.7381, 0.4613], ["O", 0.3281, 0.8268, 0.5723], ["Nb", 0.5577, 0.0027, 0.3], ["O", 0.3218, 0.7176, 0.1861], ["O", 0.4825, 0.6514, 0.8203], ["O", 0.5602, 0.1491, 0.1814], ["O", 0.5142, 0.7935, 0.997], ["O", 0.9442, 0.72, 0.3484], ["Nb", 0.3068, 0.2055, 0.728], ["O", 0.5526, 0.4745, 0.4733], ["Nb", 0.0618, 0.4879, 0.0783], ["Nb", 0.6625, 0.7941, 0.5289], ["O", 0.2079, 0.4498, 0.1505], ["O", 0.5467, 0.9056, 0.4453], ["Nb", 0.6843, 0.4673, 0.5865], ["O", 0.3105, 0.3711, 0.3773], ["O", 0.9431, 0.9573, 0.2776], ["Nb", 0.9027, 0.5663, 0.3387], ["O", 0.1114, 0.2667, 0.286], ["O", 0.1024, 0.9592, 0.7802], ["O", 0.4446, 0.194, 0.8125], ["O", 0.9179, 0.5443, 0.0133], ["O", 0.5816, 0.4065, 0.7268], ["O", 0.0177, 0.313, 0.6701], ["O", 0.9711, 0.4954, 0.4728], ["Nb", 0.6347, 0.5495, 0.3252], ["O", 0.5403, 0.6281, 0.2174], ["Nb", 0.5346, 0.4769, 0.8684], ["O", 0.1885, 0.8755, 0.2444], ["O", 0.2829, 0.1515, 0.2092], ["O", 0.2523, 0.6753, 0.7461], ["O", 0.088, 0.6891, 0.1011], ["O", 0.4262, 0.9461, 0.2298], ["O", 0.3734, 0.4567, 0.8295], ["O", 0.8074, 0.7894, 0.6023], ["O", 0.7753, 0.1003, 0.0299], ["O", 0.9448, 0.941, 0.9865], ["O", 0.6083, 0.4002, 0.2614], ["Nb", 0.0004, 0.4697, 0.628], ["Nb", 0.8735, 0.9418, 0.6149], ["Nb", 0.8625, 0.2407, 0.0259], ["O", 0.6713, 0.8833, 0.8389], ["O", 0.4352, 0.5459, 0.0127], ["O", 0.4573, 0.272, 0.5988], ["O", 0.5758, 0.0738, 0.6258], ["O", 0.6702, 0.6202, 0.6131], ["O", 0.4228, 0.9185, 0.7801], ["O", 0.6915, 0.9544, 0.2435], ["Nb", 0.2963, 0.5943, 0.8745], ["Nb", 0.0843, 0.0343, 0.8987], ["O", 0.1306, 0.0334, 0.3686], ["O", 0.261, 0.3405, 0.6407], ["Nb", 0.8156, 0.858, 0.91], ["O", 0.1713, 0.9396, 0.0108], ["Zr", 0.4319, 0.9599, 0.589], ["O", 0.6839, 0.5463, 0.8835], ["O", 0.9948, 0.4972, 0.2336], ["O", 0.2991, 0.7252, 0.9756], ["O", 0.7622, 0.8406, 0.0617], ["O", 0.415, 0.3355, 0.166]]}, "run_times": ["r²SCAN and HSE06 on the channel in our DFT code, 2 runs (3 to 12 atoms): 24 to 45 s each on 16 vCPUs (AMD EPYC, Intel Xeon).", "melt and quench of the film with PET-MAD, 16 runs (131 atoms): 1,866 to 2,802 s each on 4 vCPUs (AMD EPYC).", "relaxation of the sheet on the film with PET-MAD and D3, 16 runs (167 atoms): 266 to 1,051 s each on 4 vCPUs (AMD EPYC).", "r²SCAN+rVV10 relaxation of the stack in our DFT code, 16 runs (167 atoms): 84 to 233 s each on 16 vCPUs (AMD EPYC, Intel Xeon).", "melt, quench and vibrations of the glass with PET-MAD, on its energy's gradient, 6 runs (102 atoms): 3,390 to 3,576 s each on 4 vCPUs (AMD EPYC).", "r²SCAN relaxation of the glass in our DFT code, 6 runs (102 atoms): 230 to 546 s each on 16 vCPUs (AMD EPYC, Intel Xeon).", "levels of the glass in our DFT code, once with HSE06 and twice with dielectric-dependent PBE0, 6 runs (102 atoms): 256 to 378 s each on 16 vCPUs (AMD EPYC, Intel Xeon)."]}